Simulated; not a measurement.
{"formula": "C12H12IN3O", "space_group": "P-1", "property": "Bader charges", "method": {"name": "r²SCAN+rVV10, with Bader's analysis of the density", "program": "our DFT code", "known_error": "In our tests on over 100 crystals, our DFT code's and VASP's mean charges of an element differed by 0.01 e in the median, and by about 0.3 e at most, in perchlorates, where our DFT code's match a calculation with all the electrons."}, "notes": ["Sites are numbered by element in the order of the structure's list, and are given only where an element's atoms differ by 0.05 e or more.", "A Bader charge is not an oxidation state: in a salt it's usually smaller, and in an alloy it also counts how the atoms share the space.", "Our own script averages the atoms' charges, and gives any maximum of the density on a bond between two like atoms of a non-metal or metalloid to those atoms.", "The values leave out spin–orbit coupling.", "The remaining notes are on the crystal's structure and ground state.", "In a crystal of molecules, the gap in r²SCAN+rVV10 was typically 35 to 45% narrower than by G₀W₀ in our tests."], "structure": {"cell": {"a": 4.066, "b": 10.539, "c": 14.598, "alpha": 72.59, "beta": 84.73, "gamma": 78.58}, "sites": [["C", "2i", 0.0026, 0.1389, 0.0832], ["C", "2i", 0.0426, 0.2413, 0.1251], ["C", "2i", 0.2235, 0.3247, 0.059], ["C", "2i", 0.2812, 0.8399, 0.3528], ["C", "2i", 0.2921, 0.8973, 0.4262], ["C", "2i", 0.3414, 0.303, 0.4872], ["C", "2i", 0.3527, 0.3601, 0.561], ["C", "2i", 0.4448, 0.6469, 0.2793], ["C", "2i", 0.4584, 0.3293, 0.8971], ["C", "2i", 0.4596, 0.2636, 0.819], ["C", "2i", 0.4592, 0.7102, 0.3582], ["C", "2i", 0.4827, 0.8264, 0.5062], ["H", "2i", 0.1279, 0.8958, 0.2914], ["H", "2i", 0.1493, 0.9974, 0.4211], ["H", "2i", 0.1927, 0.0244, 0.9175], ["H", "2i", 0.1914, 0.3585, 0.425], ["H", "2i", 0.1927, 0.6257, 0.2775], ["H", "2i", 0.2156, 0.4613, 0.5558], ["H", "2i", 0.2127, 0.2379, 0.8181], ["H", "2i", 0.3108, 0.4147, 0.0597], ["H", "2i", 0.3246, 0.9584, 0.8232], ["H", "2i", 0.3645, 0.833, 0.1613], ["H", "2i", 0.3868, 0.4511, 0.7059], ["H", "2i", 0.5027, 0.1269, 0.4378], ["O", "2i", 0.4076, 0.5748, 0.1098], ["N", "2i", 0.1461, 0.9701, 0.8744], ["N", "2i", 0.1495, 0.159, 0.9963], ["N", "2i", 0.2865, 0.2732, 0.9824], ["I", "2i", 0.144, 0.7455, 0.7414]], "relaxed_in": "r²SCAN+rVV10", "starting_structure": "a measured one from the Crystallography Open Database"}, "values": {"mean_charges_e": {"C": 0.21, "H": 0.12, "O": -1.22, "N": -1.0, "I": 0.19}, "charges_of_unlike_sites_e": {"C1": 1.13, "C2": -0.24, "C3": 0.42, "C4": -0.05, "C5": -0.04, "C6": -0.04, "C7": -0.04, "C8": 0.04, "C9": 1.47, "C10": 0.0, "C11": -0.02, "C12": -0.05, "H1": 0.05, "H2": 0.05, "H3": 0.48, "H4": 0.03, "H5": 0.03, "H6": 0.04, "H7": 0.05, "H8": 0.2, "H9": 0.43, "H10": 0.06, "H11": 0.02, "H12": 0.04, "N1": -1.28, "N2": -0.79, "N3": -0.94}, "mean_basin_volumes_Å3": {"C": 9.8, "H": 5.9, "O": 18.5, "N": 13.2, "I": 44.6}}, "ground_state": {"method": "r²SCAN+rVV10", "program": "our DFT code", "energy_above_hull_meV_per_atom": 248, "magnetic_order": "none"}, "run_times": {"this_property": ["Our DFT code, r²SCAN+rVV10 single point with Bader charges (58 atoms, 72 k-points): 38 s on 16 vCPUs (AMD EPYC)."]}}